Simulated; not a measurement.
{"formula": "KCd4P3", "space_group": "R-3m", "property": "band gap", "method": {"name": "HSE06, without phonons or spin–orbit coupling, but for the values that name the coupling", "program": "dft"}, "structure": {"cell": {"a": 4.366, "c": 35.675}, "sites": [["K", "3a", 0, 0, 0], ["Cd", "6c", 0, 0, 0.1982], ["Cd", "6c", 0, 0, 0.409], ["P", "3b", 0, 0, 0.5], ["P", "6c", 0, 0, 0.2706]], "relaxed_in": "r²SCAN", "starting_structure": "a measured one from the Crystallography Open Database"}, "values": {"band_gap_eV": 0.62, "gap_type": "direct", "valence_top_at": "Γ", "conduction_bottom_at": "Γ", "least_direct_gap_eV": 0.62, "band_gap_with_spin_orbit_eV": 0.6}, "ground_state": {"method": "r²SCAN", "program": "dft", "energy_above_hull_meV_per_atom": 0, "band_gap_eV": 0.34, "magnetic_order": "none"}, "notes_on_the_results": {"notes": ["The gap with spin–orbit coupling is HSE06's, less the 0.02 eV that the coupling takes from the gap in r²SCAN on this structure."], "on_the_method": {"known_error": "In our tests on 27 semiconductors to which it gave under 1 eV, HSE06 missed the measured gap by 0.2 eV on average."}}, "run_times": {"this_property": ["HSE06 single point with band energies (8 atoms, 100 k-points, bands at 2 k-points): 26 s on 16 vCPUs (AMD EPYC).", "r²SCAN+SOC single point with band energies (8 atoms, 100 k-points, with a search for the band edges over many further k-points): 9 s on 16 vCPUs (AMD EPYC).", "Together these used 9.3 vCPU-minutes.", "Of these, the runs added for a study of the band edges with spin–orbit coupling (methods run: r²SCAN+SOC) used 2.4 vCPU-minutes.", "A calculation may also rest on runs that weren't added for it."]}}